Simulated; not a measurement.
{"formula": "Hf3Mo3As2P", "space_group": "P-62m", "property": "electric field gradients and quadrupole couplings", "method": {"name": "r²SCAN", "program": "dft", "known_error": "In our tests on 74 crystals, 83 quadrupole couplings of various elements lay typically 10% from the measured ones, and within 25% four times in five, though small ones can be far off."}, "notes": ["The gradients are for atoms at rest. Vzz is the tensor's principal value of largest size. A coupling is the size of eQVzz/h, for the isotope's tabulated quadrupole moment Q (Stone, IAEA, INDC(NDS)-0833, 2021).", "Spin–orbit coupling is left out, which can move the gradients at and beside Hf. In our tests it moved some heavy elements' by next to nothing, and Bi's in Bi₂Se₃ by over half."], "caution": "Some of these results are doubtful; see the notes after them.", "values": {"sites": {"Hf": {"Vzz_1e21_V_per_m2": 13.6, "asymmetry": 0.76, "isotope": "177Hf", "quadrupole_coupling_size_MHz": 1110, "highest_NQR_line_MHz": 223}, "Mo": {"Vzz_1e21_V_per_m2": 3.58, "asymmetry": 0.51, "isotope": "95Mo", "quadrupole_coupling_size_MHz": 1.9, "highest_NQR_line_MHz": 0.546}, "As": {"Vzz_1e21_V_per_m2": -4.58, "asymmetry": 0.0, "Vzz_axis": "along c", "isotope": "75As", "quadrupole_coupling_size_MHz": 34.5, "highest_NQR_line_MHz": 17.2}, "P": {"Vzz_1e21_V_per_m2": -1.07, "asymmetry": 0.0}}}, "structure": {"cell": {"a": 7.037, "c": 3.427}, "sites": [["Hf", "3f", 0.3952, 0, 0], ["Mo", "3g", 0.7513, 0, 0.5], ["As", "2d", "1/3", "2/3", 0.5], ["P", "1a", 0, 0, 0]], "relaxed_in": "r²SCAN", "starting_structure": "a calculated one from the Open Quantum Materials Database"}, "ground_state": {"method": "r²SCAN", "program": "dft", "energy_above_hull_meV_per_atom": 0, "magnetic_order": "none"}, "notes_on_the_results": {"notes": ["By Löwdin's projections, As's p orbital along the axis of Vzz holds 1.27 electrons, and the two across it 1.23 each on average. These counts move charge from anions to cations, so they compare only between sites with like neighbours, and to about 0.03 electron. In our tests an imbalance of under 0.2 electron followed the gradient poorly.", "At Hf, Mo and P, a coarser mesh of k-points may change the gradient by up to a quarter, or by 0.04 × 10²¹ V/m² where it is small."]}, "run_times": {"this_property": ["r²SCAN single point with electric field gradients (9 atoms, 3,456 k-points): 29 s on 16 vCPUs (AMD EPYC).", "r²SCAN single point with electric field gradients (9 atoms, 1,539 k-points): 46 s on 4 vCPUs (AMD EPYC).", "r²SCAN single point (9 atoms, 735 k-points): 33 s on 4 vCPUs (AMD EPYC).", "Together these used 13 vCPU-minutes."]}}